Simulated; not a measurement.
{"formula": "CaLa2Pd", "space_group": "Pnma", "property": "relaxed structure and formation energy", "method": {"name": "r²SCAN", "program": "dft", "known_error": "On alloys and other crystals with few anions or none in our tests, it missed measured formation enthalpies by 0.05 eV per atom and volumes by 1.5% on average. Its competing phases and elements may have used any of our builds. Put on one zero, their energies agreed within 0.13 meV per atom in nine of ten, but about one magnetic run in fifty ended in another state."}, "notes": ["A learned potential took the relaxation's first steps, and DFT finished it. No distortion of lower symmetry was looked for, except any that an order of spins or orbitals brings, so the crystal may be unstable against one.", "The hull is built from a list of measured and predicted phases of these elements, in the same method. Most of those were relaxed by a learned potential and then loosely by DFT, which in a few left the potential's cell as it was.", "In our tests the cohesive energies of 22 transition metals missed by 0.4 eV per atom on average, and a compound carries its elements' errors in proportion.", "The states at the Fermi level are averaged over about 0.1 eV.", "The formation energy is relative to fcc Ca, double hcp La and fcc Pd (ferromagnetic in r²SCAN, unlike the real metal; the moments lower that metal by about 10 meV per Pd atom).", "Our list of phases has no other structure of this formula, so none was compared."], "caution": "Some of these results are doubtful; see the notes after them.", "structure": {"cell": {"a": 7.487, "b": 10.518, "c": 6.62}, "sites": [["Ca", "4c", 0.0373, 0.25, 0.1524], ["La", "8d", 0.1663, 0.0645, 0.6741], ["Pd", "4c", 0.3812, 0.25, 0.9113]], "relaxed_in": "r²SCAN", "before_relaxation": {"source": "a calculated one from the Alexandria database", "space_group": "Pnma", "cell": {"a": 7.52, "b": 10.399, "c": 6.565}, "sites": [["Ca", "4c", 0.0334, 0.25, 0.1459], ["La", "8d", 0.1701, 0.0613, 0.6698], ["Pd", "4c", 0.3838, 0.25, 0.9092]]}}, "values": {"formation_energy_eV_per_atom": -0.415, "energy_above_hull_meV_per_atom": 27, "cohesive_energy_eV_per_atom": 3.93, "band_gap_eV": 0.0, "states_at_fermi_level_per_eV_per_atom": 0.73, "unenhanced_sommerfeld_coefficient_mJ_per_K2_per_mol_of_atoms": 1.72, "density_g_per_cm3": 5.41, "volume_Å3_per_atom": 32.58, "magnetic_order": "ferromagnetic", "kind_of_order_is_decided_in_this_method": false, "net_moment_μB_per_formula_unit": 0.49, "dimensions_of_bonding": 3, "is_polar": false, "nearest_neighbours_Å": {"La–Pd": 2.95, "Ca–Pd": 3.03}, "neighbours": {"Ca": "3 Pd (1 at 3.03, 1 at 3.12 and 1 at 3.91 Å, the nearest two 144° apart) and 4 La (2 at 3.82 and 2 at 3.84 Å)", "La": "3 Pd (1 at 2.95, 1 at 2.98 and 1 at 3.75 Å, the nearest two 93° apart), 6 La at 3.65 to 3.90 Å and 2 Ca at 3.82 and 3.84 Å", "Pd": "6 La (2 at 2.95, 2 at 2.98 and 2 at 3.75 Å) and 3 Ca (1 at 3.03, 1 at 3.12 and 1 at 3.91 Å)"}, "shortest_distances_of_other_pairs_Å": {"Ca–Ca": 3.96}, "lowest_mixture_of_other_formulas": [{"formula": "La7Pd3", "space_group": "P6_3mc", "share_of_atoms": 0.714, "formation_energy_eV_per_atom": -0.534, "structure_is_from": "the Materials Project"}, {"formula": "Ca5Pd", "space_group": "Pnma", "share_of_atoms": 0.214, "formation_energy_eV_per_atom": -0.283, "structure_is_by_analogy": true}, {"formula": "Ca", "share_of_atoms": 0.071}], "energy_above_that_mixture_meV_per_atom": 27}, "notes_on_the_results": {"notes": ["The magnetic order is undecided, since a rougher run with opposed spins, which are slight within the atomic spheres, ended near or below parallel spins and wasn't followed up. DFT often gives a metal weak moments that the real one lacks, so this one's may not be real."]}, "run_times": {"relaxation_and_ground_state": ["The learned potential PET-MAD, first guess at the structure, which DFT may not use (16 atoms): 21 s on 4 vCPUs (AMD EPYC).", "r²SCAN single point, 2 runs (16 atoms): 27 s (72 k-points, light settings) and 74 s (24 k-points, spin-polarised) on 4 vCPUs (AMD EPYC).", "r²SCAN single point, 9 runs (16 atoms): from 18 s (180 k-points) to 2.1 min (180 k-points, spin-polarised) on 16 vCPUs (AMD EPYC), summing to 8.5 min.", "r²SCAN relaxation, 2 runs (16 atoms, 90 k-points, 6 steps): 27 s and 70 s (spin-polarised) on 16 vCPUs (AMD EPYC).", "r²SCAN single point with band energies (16 atoms, 180 k-points, bands at 111 k-points, spin-polarised): 1.7 min on 16 vCPUs (AMD EPYC).", "Together these used 3.3 vCPU-hours."]}}